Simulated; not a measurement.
{"material": "amorphous Nd₂Si₂O₇ on GaN", "family": "amorphous insulators on GaN and silicon carbide", "design": {"channel": "GaN", "host": "Si", "guest": "Nd", "share": 0.5, "nitrogen": 0}, "what": "one periodic stack of amorphous Nd₂Si₂O₇ and GaN(0001), with two interfaces", "formula": "Ga120Nd20H18N120O79Si20", "method": "Quenched from the melt with the learned potential PET-MAD, and partly relaxed in r²SCAN (our DFT code) with the channel's inner planes held. The barriers use this stack's line-up, HSE06 edges for the channel, and dielectric-dependent PBE0 edges for the vibrating glass. The channel is two mirrored halves, whose backs are capped with hydrogen and face each other across a gap.", "check_against_measurements": {"summary": "Barriers for holes were compared with 18 photoemission values from three groups, mostly of simple oxides on GaN. A change of insulator within one group's values was 0.63 eV off, against 1.03 eV for predicting no change, but among the metal oxides alone it was hardly better than predicting no change. Barriers for electrons failed the same check (1.6 eV off, no better than no change), and oxynitrides, the interface's own dipole and the other properties are unchecked.", "properties": {"barrier for holes": {"bar": "missed, with an error in a change of 0.63 eV, where 0.5 was allowed and predicting no change gives 1.03", "least_change_taken_as_resolved": "0.65 eV"}}, "failed": {"barrier for electrons": "an error in a change of 1.63 eV, against a bar of 0.50 and 1.60 for predicting no change"}}, "known_limit": "Against 12 measured cases on GaN and SiC, ten of this method's conduction edges were within about 0.8 eV, as often high as low. MgO's was about 3 eV too low, and that of an oxide of Al and Ti 1.5 eV too high. So a change in the barrier for electrons between insulators was no better than predicting none. Where our DFT code holds a lanthanide's 4f shell in the core, it uses pslibrary's PAW files with an added f projector. That projector was set by agreement with VASP, so a repeat in VASP isn't wholly independent.", "caveats": ["The learned potential treated Nd as La. DFT has Nd with its 4f shell in the core, so the edges leave out any 4f levels.", "By our own rule, a cell is partly crystallised if its cations' strongest Bragg peak is over half a perfect crystal's. Glassy ones have 0.15 to 0.4 of it, and some lie between.", "The hybrid's gaps of these glasses can miss those of real films by about 2 eV either way. Silica's is 9.9 eV against a measured 8.9 (Afanas'ev and Stesmans, 2000), and MgO's barriers on GaN are 2.3 eV for holes and 0.1 for electrons, against a measured 1.2 and 2.8 (Supardan and colleagues, 2019)."], "against_photoemission": "This very pair wasn't compared. In the check's SiO₂ on GaN, the barrier for holes is within 0.1 eV of the median of 2 series of measurements (whose values span 1.2 eV). This design may miss by another amount.", "quench_ps": 13.8, "partly_crystallised": false, "strongest_bragg_peak_of_the_cations": 0.18, "barriers_ev": {"electrons": 2.929, "holes": 0.607}, "r2scan_gap_at_one_k_point_ev": 1.972, "largest_force_left_ev_angstrom": 0.104, "structure_from_learned_potential": {"lattice_angstrom": [[9.567, 5.524, 0.0], [-9.567, 5.524, 0.0], [0.0, 0.0, 47.421]], "sites_fractional": [["Ga", 0.004, 0.5022, 0.5925], ["Ga", 0.1689, 0.8366, 0.5845], ["Ga", 0.9991, 0.0025, 0.5927], ["Ga", 0.1703, 0.3363, 0.5898], ["Ga", 0.3403, 0.6708, 0.5886], ["Ga", 0.3314, 0.1715, 0.5947], ["Ga", 0.5037, 0.5032, 0.5913], ["Ga", 0.6716, 0.8402, 0.59], ["Ga", 0.5069, 0.0056, 0.5921], ["Ga", 0.6657, 0.3331, 0.5902], ["Ga", 0.8335, 0.6634, 0.5939], ["Ga", 0.8387, 0.1713, 0.5882], ["N", 0.1694, 0.6692, 0.5777], ["N", 0.3377, 0.005, 0.5797], ["N", 0.1669, 0.1678, 0.5782], ["N", 0.3386, 0.5022, 0.5771], ["N", 0.5026, 0.8391, 0.5772], ["N", 0.4974, 0.3336, 0.5779], ["N", 0.6721, 0.6716, 0.5787], ["N", 0.837, 0.0025, 0.5764], ["N", 0.6682, 0.1697, 0.577], ["N", 0.8377, 0.5005, 0.5786], ["N", 0.9984, 0.8315, 0.5793], ["N", 0.0052, 0.3397, 0.5774], ["Ga", 0.1664, 0.6651, 0.5359], ["Ga", 0.3363, 0.0033, 0.5367], ["Ga", 0.1669, 0.1665, 0.5372], ["Ga", 0.3344, 0.4995, 0.5362], ["Ga", 0.5009, 0.8348, 0.5363], ["Ga", 0.499, 0.3331, 0.5371], ["Ga", 0.6674, 0.6671, 0.5371], ["Ga", 0.8341, 0.0, 0.5361], ["Ga", 0.6667, 0.1672, 0.5362], ["Ga", 0.8341, 0.5001, 0.5372], ["Ga", 0.9972, 0.8329, 0.5367], ["Ga", 0.0009, 0.3344, 0.5364], ["N", 0.0, 0.5, 0.5234], ["N", 0.1667, 0.8333, 0.5234], ["N", 0.0, 0.0, 0.5234], ["N", 0.1667, 0.3333, 0.5234], ["N", 0.3333, 0.6667, 0.5234], ["N", 0.3333, 0.1667, 0.5234], ["N", 0.5, 0.5, 0.5234], ["N", 0.6667, 0.8333, 0.5234], ["N", 0.5, 0.0, 0.5234], ["N", 0.6667, 0.3333, 0.5234], ["N", 0.8333, 0.6667, 0.5234], ["N", 0.8333, 0.1667, 0.5234], ["Ga", 0.0, 0.5, 0.4821], ["Ga", 0.1667, 0.8333, 0.4821], ["Ga", 0.0, 0.0, 0.4821], ["Ga", 0.1667, 0.3333, 0.4821], ["Ga", 0.3333, 0.6667, 0.4821], ["Ga", 0.3333, 0.1667, 0.4821], ["Ga", 0.5, 0.5, 0.4821], ["Ga", 0.6667, 0.8333, 0.4821], ["Ga", 0.5, 0.0, 0.4821], ["Ga", 0.6667, 0.3333, 0.4821], ["Ga", 0.8333, 0.6667, 0.4821], ["Ga", 0.8333, 0.1667, 0.4821], ["N", 0.1667, 0.6667, 0.4686], ["N", 0.3333, 1.0, 0.4686], ["N", 0.1667, 0.1667, 0.4686], ["N", 0.3333, 0.5, 0.4686], ["N", 0.5, 0.8333, 0.4686], ["N", 0.5, 0.3333, 0.4686], ["N", 0.6667, 0.6667, 0.4686], ["N", 0.8333, 1.0, 0.4686], ["N", 0.6667, 0.1667, 0.4686], ["N", 0.8333, 0.5, 0.4686], ["N", 0.0, 0.8333, 0.4686], ["N", 1.0, 0.3333, 0.4686], ["Ga", 0.1667, 0.6667, 0.4274], ["Ga", 0.3333, 1.0, 0.4274], ["Ga", 0.1667, 0.1667, 0.4274], ["Ga", 0.3333, 0.5, 0.4274], ["Ga", 0.5, 0.8333, 0.4274], ["Ga", 0.5, 0.3333, 0.4274], ["Ga", 0.6667, 0.6667, 0.4274], ["Ga", 0.8333, 1.0, 0.4274], ["Ga", 0.6667, 0.1667, 0.4274], ["Ga", 0.8333, 0.5, 0.4274], ["Ga", 0.0, 0.8333, 0.4274], ["Ga", 1.0, 0.3333, 0.4274], ["N", 0.0, 0.5, 0.4139], ["N", 0.1667, 0.8333, 0.4139], ["N", 0.0, 0.0, 0.4139], ["N", 0.1667, 0.3333, 0.4139], ["N", 0.3333, 0.6667, 0.4139], ["N", 0.3333, 0.1667, 0.4139], ["N", 0.5, 0.5, 0.4139], ["N", 0.6667, 0.8333, 0.4139], ["N", 0.5, 0.0, 0.4139], ["N", 0.6667, 0.3333, 0.4139], ["N", 0.8333, 0.6667, 0.4139], ["N", 0.8333, 0.1667, 0.4139], ["Ga", 0.0, 0.5, 0.3726], ["Ga", 0.1667, 0.8333, 0.3726], ["Ga", 0.0, 0.0, 0.3726], ["Ga", 0.1667, 0.3333, 0.3726], ["Ga", 0.3333, 0.6667, 0.3726], ["Ga", 0.3333, 0.1667, 0.3726], ["Ga", 0.5, 0.5, 0.3726], ["Ga", 0.6667, 0.8333, 0.3726], ["Ga", 0.5, 0.0, 0.3726], ["Ga", 0.6667, 0.3333, 0.3726], ["Ga", 0.8333, 0.6667, 0.3726], ["Ga", 0.8333, 0.1667, 0.3726], ["N", 0.1667, 0.6667, 0.3591], ["N", 0.3333, 1.0, 0.3591], ["N", 0.1667, 0.1667, 0.3591], ["N", 0.3333, 0.5, 0.3591], ["N", 0.5, 0.8333, 0.3591], ["N", 0.5, 0.3333, 0.3591], ["N", 0.6667, 0.6667, 0.3591], ["N", 0.8333, 1.0, 0.3591], ["N", 0.6667, 0.1667, 0.3591], ["N", 0.8333, 0.5, 0.3591], ["N", 0.0, 0.8333, 0.3591], ["N", 1.0, 0.3333, 0.3591], ["H", 0.3333, 1.0, 0.3376], ["H", 0.1667, 0.1667, 0.3376], ["H", 0.3333, 0.5, 0.3376], ["H", 0.5, 0.8333, 0.3376], ["H", 0.6667, 0.6667, 0.3376], ["H", 0.6667, 0.1667, 0.3376], ["H", 0.8333, 0.5, 0.3376], ["H", 0.0, 0.8333, 0.3376], ["H", 1.0, 0.3333, 0.3376], ["Ga", 0.9978, 0.4972, 0.9998], ["Ga", 0.1684, 0.8309, 0.0016], ["Ga", 0.9969, 0.0041, 0.9993], ["Ga", 0.1627, 0.3366, 0.0003], ["Ga", 0.3313, 0.6662, 0.0003], ["Ga", 0.3205, 0.1579, 0.0009], ["Ga", 0.4957, 0.496, 0.9969], ["Ga", 0.6618, 0.8339, 0.999], ["Ga", 0.5029, 0.0204, 0.0034], ["Ga", 0.6638, 0.3293, 0.006], ["Ga", 0.8407, 0.6724, 0.9977], ["Ga", 0.8344, 0.1663, 0.0003], ["N", 0.1628, 0.6615, 0.0142], ["N", 0.3278, 0.999, 0.0154], ["N", 0.1615, 0.1698, 0.0137], ["N", 0.3341, 0.4996, 0.0133], ["N", 0.4974, 0.8419, 0.0128], ["N", 0.4942, 0.3278, 0.0124], ["N", 0.6666, 0.6643, 0.0105], ["N", 0.8297, 0.9979, 0.0133], ["N", 0.6758, 0.1723, 0.0164], ["N", 0.8307, 0.5022, 0.0123], ["N", 0.0017, 0.838, 0.0128], ["N", 0.9977, 0.3333, 0.0147], ["Ga", 0.1665, 0.6656, 0.055], ["Ga", 0.3322, 0.9995, 0.0559], ["Ga", 0.1653, 0.1671, 0.0549], ["Ga", 0.3334, 0.4997, 0.0545], ["Ga", 0.4998, 0.834, 0.0545], ["Ga", 0.4979, 0.3331, 0.055], ["Ga", 0.6667, 0.6662, 0.0534], ["Ga", 0.833, 0.9997, 0.0545], ["Ga", 0.6686, 0.1665, 0.0569], ["Ga", 0.835, 0.5021, 0.055], ["Ga", 0.0002, 0.8344, 0.0544], ["Ga", 0.9999, 0.3333, 0.0551], ["N", 0.0, 0.5, 0.0683], ["N", 0.1667, 0.8333, 0.0683], ["N", 0.0, 0.0, 0.0683], ["N", 0.1667, 0.3333, 0.0683], ["N", 0.3333, 0.6667, 0.0683], ["N", 0.3333, 0.1667, 0.0683], ["N", 0.5, 0.5, 0.0683], ["N", 0.6667, 0.8333, 0.0683], ["N", 0.5, 0.0, 0.0683], ["N", 0.6667, 0.3333, 0.0683], ["N", 0.8333, 0.6667, 0.0683], ["N", 0.8333, 0.1667, 0.0683], ["Ga", 0.0, 0.5, 0.1095], ["Ga", 0.1667, 0.8333, 0.1095], ["Ga", 0.0, 0.0, 0.1095], ["Ga", 0.1667, 0.3333, 0.1095], ["Ga", 0.3333, 0.6667, 0.1095], ["Ga", 0.3333, 0.1667, 0.1095], ["Ga", 0.5, 0.5, 0.1095], ["Ga", 0.6667, 0.8333, 0.1095], ["Ga", 0.5, 0.0, 0.1095], ["Ga", 0.6667, 0.3333, 0.1095], ["Ga", 0.8333, 0.6667, 0.1095], ["Ga", 0.8333, 0.1667, 0.1095], ["N", 0.1667, 0.6667, 0.123], ["N", 0.3333, 1.0, 0.123], ["N", 0.1667, 0.1667, 0.123], ["N", 0.3333, 0.5, 0.123], ["N", 0.5, 0.8333, 0.123], ["N", 0.5, 0.3333, 0.123], ["N", 0.6667, 0.6667, 0.123], ["N", 0.8333, 1.0, 0.123], ["N", 0.6667, 0.1667, 0.123], ["N", 0.8333, 0.5, 0.123], ["N", 0.0, 0.8333, 0.123], ["N", 1.0, 0.3333, 0.123], ["Ga", 0.1667, 0.6667, 0.1643], ["Ga", 0.3333, 1.0, 0.1643], ["Ga", 0.1667, 0.1667, 0.1643], ["Ga", 0.3333, 0.5, 0.1643], ["Ga", 0.5, 0.8333, 0.1643], ["Ga", 0.5, 0.3333, 0.1643], ["Ga", 0.6667, 0.6667, 0.1643], ["Ga", 0.8333, 1.0, 0.1643], ["Ga", 0.6667, 0.1667, 0.1643], ["Ga", 0.8333, 0.5, 0.1643], ["Ga", 0.0, 0.8333, 0.1643], ["Ga", 1.0, 0.3333, 0.1643], ["N", 0.0, 0.5, 0.1778], ["N", 0.1667, 0.8333, 0.1778], ["N", 0.0, 0.0, 0.1778], ["N", 0.1667, 0.3333, 0.1778], ["N", 0.3333, 0.6667, 0.1778], ["N", 0.3333, 0.1667, 0.1778], ["N", 0.5, 0.5, 0.1778], ["N", 0.6667, 0.8333, 0.1778], ["N", 0.5, 0.0, 0.1778], ["N", 0.6667, 0.3333, 0.1778], ["N", 0.8333, 0.6667, 0.1778], ["N", 0.8333, 0.1667, 0.1778], ["Ga", 0.0, 0.5, 0.2191], ["Ga", 0.1667, 0.8333, 0.2191], ["Ga", 0.0, 0.0, 0.2191], ["Ga", 0.1667, 0.3333, 0.2191], ["Ga", 0.3333, 0.6667, 0.2191], ["Ga", 0.3333, 0.1667, 0.2191], ["Ga", 0.5, 0.5, 0.2191], ["Ga", 0.6667, 0.8333, 0.2191], ["Ga", 0.5, 0.0, 0.2191], ["Ga", 0.6667, 0.3333, 0.2191], ["Ga", 0.8333, 0.6667, 0.2191], ["Ga", 0.8333, 0.1667, 0.2191], ["N", 0.1667, 0.6667, 0.2326], ["N", 0.3333, 1.0, 0.2326], ["N", 0.1667, 0.1667, 0.2326], ["N", 0.3333, 0.5, 0.2326], ["N", 0.5, 0.8333, 0.2326], ["N", 0.5, 0.3333, 0.2326], ["N", 0.6667, 0.6667, 0.2326], ["N", 0.8333, 1.0, 0.2326], ["N", 0.6667, 0.1667, 0.2326], ["N", 0.8333, 0.5, 0.2326], ["N", 0.0, 0.8333, 0.2326], ["N", 1.0, 0.3333, 0.2326], ["H", 0.3333, 1.0, 0.2541], ["H", 0.1667, 0.1667, 0.2541], ["H", 0.3333, 0.5, 0.2541], ["H", 0.5, 0.8333, 0.2541], ["H", 0.6667, 0.6667, 0.2541], ["H", 0.6667, 0.1667, 0.2541], ["H", 0.8333, 0.5, 0.2541], ["H", 0.0, 0.8333, 0.2541], ["H", 1.0, 0.3333, 0.2541], ["O", 0.1787, 0.3667, 0.629], ["O", 0.7462, 0.7602, 0.6744], ["O", 0.1665, 0.6339, 0.7221], ["Nd", 0.886, 0.1311, 0.8777], ["O", 0.153, 0.8314, 0.821], ["Si", 0.0653, 0.6702, 0.8329], ["O", 0.4678, 0.4527, 0.9593], ["O", 0.2336, 0.0434, 0.8531], ["Nd", 0.3263, 0.5014, 0.9314], ["O", 0.3421, 0.8518, 0.753], ["O", 0.4725, 0.9097, 0.8609], ["O", 0.3434, 0.4454, 0.8266], ["Nd", 0.6147, 0.1117, 0.8271], ["O", 0.0835, 0.9092, 0.9261], ["Nd", 0.2385, 0.4622, 0.7349], ["O", 0.886, 0.6704, 0.7042], ["Nd", 0.665, 0.4838, 0.7233], ["O", 0.8159, 0.2832, 0.8558], ["Si", 0.9296, 0.6249, 0.7812], ["O", 0.2852, 0.3144, 0.766], ["Si", 0.1888, 0.7702, 0.7389], ["O", 0.5977, 0.3111, 0.8019], ["O", 0.1724, 0.6386, 0.8498], ["O", 0.7579, 0.2257, 0.7849], ["O", 0.8722, 0.3763, 0.7055], ["O", 0.9734, 0.4648, 0.9615], ["O", 0.6239, 0.7181, 0.8142], ["Nd", 0.3969, 0.6774, 0.8311], ["O", 0.0752, 0.2593, 0.8508], ["O", 0.3468, 0.6637, 0.9621], ["O", 0.7258, 0.6203, 0.8983], ["O", 0.2213, 0.5363, 0.6738], ["O", 0.3139, 0.1625, 0.6327], ["O", 0.4437, 0.4168, 0.8988], ["Si", 0.5973, 0.7318, 0.733], ["Nd", 0.2789, 0.2772, 0.8601], ["Nd", 0.4658, 0.2325, 0.9333], ["O", 0.7811, 0.1165, 0.7244], ["O", 0.2626, 0.1115, 0.9633], ["O", 0.6193, 0.4353, 0.6746], ["Nd", 0.097, 0.1577, 0.6615], ["O", 0.993, 0.0223, 0.9596], ["Si", 0.4299, 0.8009, 0.7725], ["O", 0.9807, 0.9348, 0.8264], ["O", 0.4749, 0.8878, 0.8014], ["O", 0.005, 0.3453, 0.7507], ["Nd", 0.2412, 0.8655, 0.8843], ["Si", 0.1573, 0.0068, 0.7141], ["O", 0.8458, 0.1858, 0.9617], ["Nd", 0.5223, 0.6958, 0.6657], ["Si", 0.9215, 0.2737, 0.7213], ["Si", 0.5234, 0.8383, 0.8851], ["O", 0.4838, 0.6005, 0.7118], ["O", 0.9973, 0.5668, 0.8054], ["Nd", 0.5261, 0.4822, 0.7984], ["Nd", 0.8882, 0.4653, 0.8888], ["O", 0.1483, 0.0535, 0.7456], ["O", 0.8133, 0.6115, 0.632], ["Nd", 0.7908, 0.8224, 0.9276], ["Si", 0.6529, 0.0188, 0.703], ["O", 0.1856, 0.8757, 0.7149], ["Nd", 0.0122, 0.572, 0.684], ["Si", 0.173, 0.1534, 0.7733], ["O", 0.7937, 0.0603, 0.8236], ["Si", 0.688, 0.3154, 0.7743], ["Si", 0.0512, 0.7592, 0.9423], ["Si", 0.6012, 0.4708, 0.8865], ["O", 0.7734, 0.8081, 0.7286], ["O", 0.9921, 1.0, 0.6302], ["O", 0.0201, 0.1285, 0.7819], ["O", 0.8127, 0.4815, 0.7653], ["O", 0.539, 0.0641, 0.6973], ["O", 0.5488, 0.0327, 0.6314], ["O", 0.5394, 0.5217, 0.6304], ["O", 0.7297, 0.033, 0.6722], ["O", 0.6522, 0.8427, 0.9609], ["O", 0.9479, 0.6538, 0.8552], ["Nd", 0.976, 0.2864, 0.8068], ["O", 0.1951, 0.1809, 0.9162], ["O", 0.0437, 0.2699, 0.7021], ["O", 0.0579, 0.7253, 0.7602], ["O", 0.5616, 0.7315, 0.8702], ["O", 0.8311, 0.1611, 0.6264], ["O", 0.8749, 0.922, 0.8861], ["O", 0.5986, 0.4763, 0.8526], ["O", 0.5951, 0.2829, 0.7462], ["O", 0.3944, 0.0209, 0.9133], ["O", 0.8512, 0.6999, 0.7938], ["O", 0.1813, 0.8074, 0.9635], ["Si", 0.1405, 0.9738, 0.8247], ["O", 0.9788, 0.3308, 0.9151], ["Nd", 0.7816, 0.7421, 0.852], ["Si", 0.1963, 0.5145, 0.6407], ["O", 0.262, 0.1291, 0.6931], ["O", 0.5816, 0.8497, 0.708], ["O", 0.056, 0.5225, 0.6312], ["O", 0.0564, 0.6751, 0.915], ["O", 0.3812, 0.7439, 0.9044], ["Si", 0.9774, 0.328, 0.9495], ["Nd", 0.8042, 0.8992, 0.7887], ["Nd", 0.4783, 0.8999, 0.9445], ["O", 0.5238, 0.1093, 0.9682], ["O", 0.6453, 0.949, 0.9058], ["O", 0.8988, 0.7012, 0.9586], ["O", 0.2239, 0.0903, 0.7995], ["O", 0.5953, 0.6054, 0.7553], ["O", 0.3355, 0.6325, 0.7771], ["Nd", 0.4711, 0.1721, 0.6662], ["O", 0.6408, 0.3402, 0.6285], ["O", 0.578, 0.8273, 0.7584], ["Si", 0.8529, 0.798, 0.6998], ["O", 0.129, 0.3442, 0.9611], ["Si", 0.1335, 0.0654, 0.9408], ["Si", 0.6602, 0.4865, 0.6422], ["Si", 0.6945, 0.0293, 0.6394], ["O", 0.0037, 0.9462, 0.6976], ["O", 0.6445, 0.3575, 0.8988], ["O", 0.6589, 0.8744, 0.6278], ["O", 0.3363, 0.6485, 0.6271]]}, "structure_after_r2scan": {"lattice_angstrom": [[9.567, 5.524, 0.0], [-9.567, 5.524, 0.0], [0.0, 0.0, 47.421]], "sites_fractional": [["Ga", 0.0048, 0.4995, 0.5938], ["Ga", 0.1682, 0.8342, 0.5854], ["Ga", 0.9988, 0.0001, 0.5937], ["Ga", 0.1701, 0.3325, 0.5911], ["Ga", 0.3412, 0.6682, 0.5897], ["Ga", 0.3326, 0.1692, 0.5956], ["Ga", 0.5032, 0.5002, 0.5927], ["Ga", 0.6709, 0.8359, 0.5898], ["Ga", 0.5061, 0.0024, 0.5926], ["Ga", 0.666, 0.3304, 0.591], ["Ga", 0.8317, 0.659, 0.5948], ["Ga", 0.8376, 0.1678, 0.5895], ["N", 0.1699, 0.6669, 0.5783], ["N", 0.3375, 0.0026, 0.5798], ["N", 0.1678, 0.1655, 0.5787], ["N", 0.3382, 0.4991, 0.5776], ["N", 0.5017, 0.8362, 0.5772], ["N", 0.4985, 0.3323, 0.5784], ["N", 0.6709, 0.6672, 0.5789], ["N", 0.8368, 0.0003, 0.5767], ["N", 0.6677, 0.1671, 0.5773], ["N", 0.8386, 0.4976, 0.5791], ["N", 0.9971, 0.8282, 0.5796], ["N", 0.0048, 0.3364, 0.5782], ["Ga", 0.1665, 0.6648, 0.5365], ["Ga", 0.3363, 0.0031, 0.5371], ["Ga", 0.167, 0.1664, 0.5377], ["Ga", 0.3345, 0.499, 0.5368], ["Ga", 0.5004, 0.8344, 0.5365], ["Ga", 0.499, 0.3332, 0.5376], ["Ga", 0.6672, 0.6662, 0.5375], ["Ga", 0.8342, 0.0001, 0.5365], ["Ga", 0.6668, 0.1671, 0.5367], ["Ga", 0.8343, 0.4997, 0.5377], ["Ga", 0.9969, 0.8325, 0.5372], ["Ga", 0.0008, 0.3341, 0.537], ["N", 0.0, 0.5, 0.5234], ["N", 0.1667, 0.8333, 0.5234], ["N", 0.0, 0.0, 0.5234], ["N", 0.1667, 0.3333, 0.5234], ["N", 0.3333, 0.6667, 0.5234], ["N", 0.3333, 0.1667, 0.5234], ["N", 0.5, 0.5, 0.5234], ["N", 0.6667, 0.8333, 0.5234], ["N", 0.5, 0.0, 0.5234], ["N", 0.6667, 0.3333, 0.5234], ["N", 0.8333, 0.6667, 0.5234], ["N", 0.8333, 0.1667, 0.5234], ["Ga", 0.0, 0.5, 0.4821], ["Ga", 0.1667, 0.8333, 0.4821], ["Ga", 0.0, 0.0, 0.4821], ["Ga", 0.1667, 0.3333, 0.4821], ["Ga", 0.3333, 0.6667, 0.4821], ["Ga", 0.3333, 0.1667, 0.4821], ["Ga", 0.5, 0.5, 0.4821], ["Ga", 0.6667, 0.8333, 0.4821], ["Ga", 0.5, 0.0, 0.4821], ["Ga", 0.6667, 0.3333, 0.4821], ["Ga", 0.8333, 0.6667, 0.4821], ["Ga", 0.8333, 0.1667, 0.4821], ["N", 0.1667, 0.6667, 0.4686], ["N", 0.3333, 1.0, 0.4686], ["N", 0.1667, 0.1667, 0.4686], ["N", 0.3333, 0.5, 0.4686], ["N", 0.5, 0.8333, 0.4686], ["N", 0.5, 0.3333, 0.4686], ["N", 0.6667, 0.6667, 0.4686], ["N", 0.8333, 1.0, 0.4686], ["N", 0.6667, 0.1667, 0.4686], ["N", 0.8333, 0.5, 0.4686], ["N", 0.0, 0.8333, 0.4686], ["N", 1.0, 0.3333, 0.4686], ["Ga", 0.1667, 0.6667, 0.4274], ["Ga", 0.3333, 1.0, 0.4274], ["Ga", 0.1667, 0.1667, 0.4274], ["Ga", 0.3333, 0.5, 0.4274], ["Ga", 0.5, 0.8333, 0.4274], ["Ga", 0.5, 0.3333, 0.4274], ["Ga", 0.6667, 0.6667, 0.4274], ["Ga", 0.8333, 1.0, 0.4274], ["Ga", 0.6667, 0.1667, 0.4274], ["Ga", 0.8333, 0.5, 0.4274], ["Ga", 0.0, 0.8333, 0.4274], ["Ga", 1.0, 0.3333, 0.4274], ["N", 0.0, 0.5, 0.4139], ["N", 0.1667, 0.8333, 0.4139], ["N", 0.0, 0.0, 0.4139], ["N", 0.1667, 0.3333, 0.4139], ["N", 0.3333, 0.6667, 0.4139], ["N", 0.3333, 0.1667, 0.4139], ["N", 0.5, 0.5, 0.4139], ["N", 0.6667, 0.8333, 0.4139], ["N", 0.5, 0.0, 0.4139], ["N", 0.6667, 0.3333, 0.4139], ["N", 0.8333, 0.6667, 0.4139], ["N", 0.8333, 0.1667, 0.4139], ["Ga", 0.0, 0.5, 0.3726], ["Ga", 0.1667, 0.8333, 0.3726], ["Ga", 0.0, 0.0, 0.3726], ["Ga", 0.1667, 0.3333, 0.3726], ["Ga", 0.3333, 0.6667, 0.3726], ["Ga", 0.3333, 0.1667, 0.3726], ["Ga", 0.5, 0.5, 0.3726], ["Ga", 0.6667, 0.8333, 0.3726], ["Ga", 0.5, 0.0, 0.3726], ["Ga", 0.6667, 0.3333, 0.3726], ["Ga", 0.8333, 0.6667, 0.3726], ["Ga", 0.8333, 0.1667, 0.3726], ["N", 0.1667, 0.6667, 0.3591], ["N", 0.3333, 1.0, 0.3591], ["N", 0.1667, 0.1667, 0.3591], ["N", 0.3333, 0.5, 0.3591], ["N", 0.5, 0.8333, 0.3591], ["N", 0.5, 0.3333, 0.3591], ["N", 0.6667, 0.6667, 0.3591], ["N", 0.8333, 1.0, 0.3591], ["N", 0.6667, 0.1667, 0.3591], ["N", 0.8333, 0.5, 0.3591], ["N", 0.0, 0.8333, 0.3591], ["N", 1.0, 0.3333, 0.3591], ["H", 0.3333, 1.0, 0.3376], ["H", 0.1667, 0.1667, 0.3376], ["H", 0.3333, 0.5, 0.3376], ["H", 0.5, 0.8333, 0.3376], ["H", 0.6667, 0.6667, 0.3376], ["H", 0.6667, 0.1667, 0.3376], ["H", 0.8333, 0.5, 0.3376], ["H", 0.0, 0.8333, 0.3376], ["H", 1.0, 0.3333, 0.3376], ["Ga", 0.9972, 0.4972, 0.9992], ["Ga", 0.1667, 0.8304, 0.0008], ["Ga", 0.997, 0.0047, 0.9993], ["Ga", 0.1617, 0.3372, 0.9993], ["Ga", 0.3311, 0.6663, 0.9995], ["Ga", 0.3209, 0.1581, 0.0005], ["Ga", 0.4937, 0.4942, 0.9967], ["Ga", 0.6605, 0.8349, 0.9987], ["Ga", 0.5017, 0.0191, 0.0022], ["Ga", 0.6641, 0.3296, 0.005], ["Ga", 0.8394, 0.6729, 0.9971], ["Ga", 0.8341, 0.1665, 0.9998], ["N", 0.1624, 0.6616, 0.0139], ["N", 0.327, 0.9984, 0.0151], ["N", 0.1619, 0.1712, 0.0134], ["N", 0.3326, 0.4993, 0.0131], ["N", 0.4961, 0.8416, 0.0128], ["N", 0.4943, 0.327, 0.0126], ["N", 0.6653, 0.6643, 0.0104], ["N", 0.8299, 0.9986, 0.0134], ["N", 0.6744, 0.1717, 0.0159], ["N", 0.8306, 0.5028, 0.0122], ["N", 0.0009, 0.8381, 0.0128], ["N", 0.9976, 0.3336, 0.0145], ["Ga", 0.1665, 0.6656, 0.0545], ["Ga", 0.3321, 0.9993, 0.0554], ["Ga", 0.1653, 0.1676, 0.0545], ["Ga", 0.3329, 0.4996, 0.054], ["Ga", 0.4993, 0.8342, 0.0541], ["Ga", 0.4979, 0.3329, 0.0546], ["Ga", 0.6666, 0.6661, 0.053], ["Ga", 0.833, 0.9998, 0.0543], ["Ga", 0.6684, 0.1665, 0.0562], ["Ga", 0.8347, 0.5021, 0.0545], ["Ga", 0.0001, 0.8344, 0.0541], ["Ga", 0.0001, 0.3334, 0.0547], ["N", 0.0, 0.5, 0.0683], ["N", 0.1667, 0.8333, 0.0683], ["N", 0.0, 0.0, 0.0683], ["N", 0.1667, 0.3333, 0.0683], ["N", 0.3333, 0.6667, 0.0683], ["N", 0.3333, 0.1667, 0.0683], ["N", 0.5, 0.5, 0.0683], ["N", 0.6667, 0.8333, 0.0683], ["N", 0.5, 0.0, 0.0683], ["N", 0.6667, 0.3333, 0.0683], ["N", 0.8333, 0.6667, 0.0683], ["N", 0.8333, 0.1667, 0.0683], ["Ga", 0.0, 0.5, 0.1095], ["Ga", 0.1667, 0.8333, 0.1095], ["Ga", 0.0, 0.0, 0.1095], ["Ga", 0.1667, 0.3333, 0.1095], ["Ga", 0.3333, 0.6667, 0.1095], ["Ga", 0.3333, 0.1667, 0.1095], ["Ga", 0.5, 0.5, 0.1095], ["Ga", 0.6667, 0.8333, 0.1095], ["Ga", 0.5, 0.0, 0.1095], ["Ga", 0.6667, 0.3333, 0.1095], ["Ga", 0.8333, 0.6667, 0.1095], ["Ga", 0.8333, 0.1667, 0.1095], ["N", 0.1667, 0.6667, 0.123], ["N", 0.3333, 1.0, 0.123], ["N", 0.1667, 0.1667, 0.123], ["N", 0.3333, 0.5, 0.123], ["N", 0.5, 0.8333, 0.123], ["N", 0.5, 0.3333, 0.123], ["N", 0.6667, 0.6667, 0.123], ["N", 0.8333, 1.0, 0.123], ["N", 0.6667, 0.1667, 0.123], ["N", 0.8333, 0.5, 0.123], ["N", 0.0, 0.8333, 0.123], ["N", 1.0, 0.3333, 0.123], ["Ga", 0.1667, 0.6667, 0.1643], ["Ga", 0.3333, 1.0, 0.1643], ["Ga", 0.1667, 0.1667, 0.1643], ["Ga", 0.3333, 0.5, 0.1643], ["Ga", 0.5, 0.8333, 0.1643], ["Ga", 0.5, 0.3333, 0.1643], ["Ga", 0.6667, 0.6667, 0.1643], ["Ga", 0.8333, 1.0, 0.1643], ["Ga", 0.6667, 0.1667, 0.1643], ["Ga", 0.8333, 0.5, 0.1643], ["Ga", 0.0, 0.8333, 0.1643], ["Ga", 1.0, 0.3333, 0.1643], ["N", 0.0, 0.5, 0.1778], ["N", 0.1667, 0.8333, 0.1778], ["N", 0.0, 0.0, 0.1778], ["N", 0.1667, 0.3333, 0.1778], ["N", 0.3333, 0.6667, 0.1778], ["N", 0.3333, 0.1667, 0.1778], ["N", 0.5, 0.5, 0.1778], ["N", 0.6667, 0.8333, 0.1778], ["N", 0.5, 0.0, 0.1778], ["N", 0.6667, 0.3333, 0.1778], ["N", 0.8333, 0.6667, 0.1778], ["N", 0.8333, 0.1667, 0.1778], ["Ga", 0.0, 0.5, 0.2191], ["Ga", 0.1667, 0.8333, 0.2191], ["Ga", 0.0, 0.0, 0.2191], ["Ga", 0.1667, 0.3333, 0.2191], ["Ga", 0.3333, 0.6667, 0.2191], ["Ga", 0.3333, 0.1667, 0.2191], ["Ga", 0.5, 0.5, 0.2191], ["Ga", 0.6667, 0.8333, 0.2191], ["Ga", 0.5, 0.0, 0.2191], ["Ga", 0.6667, 0.3333, 0.2191], ["Ga", 0.8333, 0.6667, 0.2191], ["Ga", 0.8333, 0.1667, 0.2191], ["N", 0.1667, 0.6667, 0.2326], ["N", 0.3333, 1.0, 0.2326], ["N", 0.1667, 0.1667, 0.2326], ["N", 0.3333, 0.5, 0.2326], ["N", 0.5, 0.8333, 0.2326], ["N", 0.5, 0.3333, 0.2326], ["N", 0.6667, 0.6667, 0.2326], ["N", 0.8333, 1.0, 0.2326], ["N", 0.6667, 0.1667, 0.2326], ["N", 0.8333, 0.5, 0.2326], ["N", 0.0, 0.8333, 0.2326], ["N", 1.0, 0.3333, 0.2326], ["H", 0.3333, 1.0, 0.2541], ["H", 0.1667, 0.1667, 0.2541], ["H", 0.3333, 0.5, 0.2541], ["H", 0.5, 0.8333, 0.2541], ["H", 0.6667, 0.6667, 0.2541], ["H", 0.6667, 0.1667, 0.2541], ["H", 0.8333, 0.5, 0.2541], ["H", 0.0, 0.8333, 0.2541], ["H", 1.0, 0.3333, 0.2541], ["O", 0.1798, 0.3578, 0.6304], ["O", 0.7447, 0.7413, 0.6752], ["O", 0.1645, 0.6051, 0.7259], ["Nd", 0.8795, 0.1287, 0.8737], ["O", 0.1534, 0.816, 0.8216], ["Si", 0.0683, 0.6544, 0.8333], ["O", 0.4576, 0.4426, 0.9597], ["O", 0.2166, 0.026, 0.8541], ["Nd", 0.3273, 0.496, 0.9315], ["O", 0.3424, 0.8339, 0.7541], ["O", 0.4654, 0.9024, 0.8609], ["O", 0.3725, 0.4358, 0.8304], ["Nd", 0.6132, 0.0937, 0.8259], ["O", 0.0776, 0.9074, 0.926], ["Nd", 0.2506, 0.4484, 0.7394], ["O", 0.8819, 0.6453, 0.7044], ["Nd", 0.6619, 0.4757, 0.725], ["O", 0.7742, 0.2537, 0.8596], ["Si", 0.9275, 0.5985, 0.781], ["O", 0.2639, 0.2871, 0.7677], ["Si", 0.1882, 0.7464, 0.7405], ["O", 0.6099, 0.2972, 0.8023], ["O", 0.1815, 0.6281, 0.8493], ["O", 0.7482, 0.1946, 0.7822], ["O", 0.8917, 0.3479, 0.7032], ["O", 0.969, 0.4634, 0.9612], ["O", 0.6362, 0.7071, 0.817], ["Nd", 0.402, 0.6602, 0.8319], ["O", 0.0712, 0.2532, 0.847], ["O", 0.3494, 0.6642, 0.9616], ["O", 0.7033, 0.636, 0.9036], ["O", 0.2268, 0.5319, 0.6747], ["O", 0.3193, 0.1587, 0.6336], ["O", 0.4357, 0.41, 0.8969], ["Si", 0.593, 0.7111, 0.734], ["Nd", 0.2632, 0.2588, 0.8611], ["Nd", 0.4523, 0.215, 0.9313], ["O", 0.7935, 0.0921, 0.723], ["O", 0.2614, 0.1059, 0.9635], ["O", 0.6151, 0.4187, 0.6759], ["Nd", 0.1217, 0.1501, 0.6622], ["O", 0.9948, 0.0259, 0.9599], ["Si", 0.4295, 0.7827, 0.7739], ["O", 0.9686, 0.9038, 0.8252], ["O", 0.4729, 0.8654, 0.8031], ["O", 0.0111, 0.3156, 0.7504], ["Nd", 0.2355, 0.8451, 0.8828], ["Si", 0.1604, 0.9771, 0.7132], ["O", 0.8479, 0.1868, 0.9615], ["Nd", 0.5257, 0.6899, 0.6672], ["Si", 0.938, 0.2471, 0.72], ["Si", 0.5196, 0.8318, 0.8846], ["O", 0.4846, 0.5807, 0.712], ["O", 0.9941, 0.5471, 0.8065], ["Nd", 0.5581, 0.4794, 0.8036], ["Nd", 0.869, 0.4495, 0.8875], ["O", 0.1681, 0.0319, 0.7447], ["O", 0.808, 0.6015, 0.6323], ["Nd", 0.7982, 0.8413, 0.9287], ["Si", 0.6547, 0.001, 0.7037], ["O", 0.1797, 0.8397, 0.7142], ["Nd", 0.0222, 0.5555, 0.6871], ["Si", 0.1655, 0.1215, 0.772], ["O", 0.7946, 0.0488, 0.8244], ["Si", 0.6869, 0.2943, 0.7731], ["Si", 0.0436, 0.7553, 0.9412], ["Si", 0.6036, 0.4811, 0.8906], ["O", 0.7689, 0.7771, 0.7296], ["O", 0.9931, 0.9974, 0.6309], ["O", 0.0042, 0.0799, 0.7781], ["O", 0.8204, 0.456, 0.7635], ["O", 0.5474, 0.0553, 0.6987], ["O", 0.5427, 0.0216, 0.6321], ["O", 0.5363, 0.514, 0.6321], ["O", 0.7144, 0.9993, 0.6719], ["O", 0.6515, 0.8513, 0.9612], ["O", 0.9562, 0.6459, 0.8564], ["Nd", 0.9659, 0.2427, 0.8006], ["O", 0.202, 0.1816, 0.9168], ["O", 0.0643, 0.2431, 0.7024], ["O", 0.0583, 0.7095, 0.7617], ["O", 0.5618, 0.73, 0.8689], ["O", 0.8213, 0.1513, 0.6275], ["O", 0.8781, 0.9311, 0.8864], ["O", 0.6427, 0.4899, 0.8574], ["O", 0.5889, 0.2722, 0.7462], ["O", 0.3846, 0.0074, 0.9123], ["O", 0.8351, 0.662, 0.7921], ["O", 0.1725, 0.8006, 0.963], ["Si", 0.132, 0.9528, 0.8249], ["O", 0.9706, 0.3288, 0.9138], ["Nd", 0.7863, 0.744, 0.8561], ["Si", 0.2002, 0.5084, 0.6417], ["O", 0.2669, 0.0941, 0.6913], ["O", 0.5794, 0.8307, 0.7096], ["O", 0.0605, 0.5184, 0.6323], ["O", 0.0464, 0.6696, 0.9142], ["O", 0.3778, 0.7332, 0.904], ["Si", 0.9749, 0.3291, 0.9482], ["Nd", 0.8003, 0.8585, 0.7875], ["Nd", 0.473, 0.8933, 0.9427], ["O", 0.5192, 0.1021, 0.967], ["O", 0.6399, 0.9409, 0.9059], ["O", 0.8931, 0.7046, 0.9583], ["O", 0.2151, 0.0657, 0.7996], ["O", 0.5823, 0.5819, 0.7573], ["O", 0.3344, 0.6141, 0.7785], ["Nd", 0.4825, 0.1629, 0.6668], ["O", 0.638, 0.3315, 0.6293], ["O", 0.5779, 0.8081, 0.7597], ["Si", 0.8525, 0.7755, 0.7002], ["O", 0.1291, 0.3485, 0.9599], ["Si", 0.1336, 0.063, 0.9409], ["Si", 0.657, 0.4771, 0.6437], ["Si", 0.6878, 0.014, 0.6396], ["O", 0.0043, 0.9234, 0.6984], ["O", 0.6515, 0.3783, 0.9066], ["O", 0.6529, 0.8608, 0.6274], ["O", 0.3411, 0.6417, 0.628]]}, "definitions": "The barrier for holes is the channel's valence edge less the insulator's, and that for electrons is the insulator's conduction edge less the channel's. By our own rule, the glass's valence edge passes over one filled level for every 20 anions, which in oxides usually puts it 0.2 to 0.7 eV under the highest, and with nitrogen can put it further. Its conduction edge passes over up to as many empty levels that are spread over fewer than ten atoms.", "run_times": ["r²SCAN and HSE06 on the channel's crystal in our DFT code (4 atoms): 11 s on 16 vCPUs (Intel Xeon).", "melt, quench and vibrations of the glass with PET-MAD, 6 runs (99 atoms): 1,930 to 2,028 s each on 4 vCPUs (AMD EPYC).", "r²SCAN relaxation of the glass in our DFT code, 6 runs (99 atoms): 196 to 910 s each on 16 vCPUs (Intel Xeon).", "levels of the glass in our DFT code, once with HSE06 and twice with dielectric-dependent PBE0, 6 runs (99 atoms): 244 to 533 s each on 16 vCPUs (Intel Xeon).", "melt and quench of the insulator on the channel with PET-MAD, 10 runs (287 atoms): 905 to 2,246 s each on 16 vCPUs (AMD EPYC, Intel Xeon).", "r²SCAN relaxation of the stack in our DFT code, 10 runs (377 atoms): 560 to 1,309 s each on 16 vCPUs (Intel Xeon)."]}